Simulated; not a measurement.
{"formula": "RbI", "space_group": "Fm-3m", "property": "the elastic constants, and the bulk, shear and Young's moduli, in a hybrid", "method": {"name": "small strains in a hybrid, starting from the crystal as relaxed in PBE0", "program": "dft", "run_in": "PBE0", "as_run": ["The DFT code strained the relaxed crystal in PBE0. Its stresses are corrected for a coarse k-mesh by runs of r²SCAN."], "in_general": "The crystal is strained slightly along each independent direction, in the hybrid that relaxed it and its own magnetic order. Each cell's atoms are relaxed on a coarse k-mesh, and r²SCAN's change of stress on a fine one corrects for that, except in a magnetic or correlated insulator, or where a strain nearly closes r²SCAN's gap. The moduli are Hill's means at 0 K. The DFT code relaxes the crystal and each strained cell's atoms, and gives the stresses. Our own scripts combine them and fit the constants."}, "notes": ["The DFT code strained the relaxed crystal in PBE0. Its stresses are corrected for a coarse k-mesh by runs of r²SCAN."], "caution": "Some of these results are doubtful; see the notes after them.", "values": {"bulk_modulus_in_GPa": 10, "shear_modulus_in_GPa": 5, "Young's_modulus_in_GPa": 13}, "structure": {"cell": {"a": 7.445}, "sites": [["Rb", "4a", 0, 0, 0], ["I", "4b", 0.5, 0.5, 0.5]], "relaxed_in": "PBE0", "starting_structure": "a measured one from the Crystallography Open Database"}, "notes_on_the_results": {"notes": ["Elastic constants in GPa (atoms relaxed under strains of about 1%): C₁₁ = 23.2, C₁₂ = 3.1, C₄₄ = 3.1.", "A polycrystal, by Hill's mean: bulk modulus 9.8 GPa, shear modulus 5.1 GPa, Young's modulus 13.0 GPa, Poisson's ratio 0.28. The crystal is so anisotropic that the mean is only a rough guide, since Reuss's and Voigt's bounds put the shear modulus between 4.3 and 5.9 GPa.", "Held at the hybrid's lattice and not its own, and with its atoms relaxed, r²SCAN gives a bulk modulus of 10.1 GPa and a shear modulus of 5.3 GPa."]}, "run_times": {"this_calculation": ["r²SCAN relaxation in a fixed cell for the elastic constants, 3 runs (2 atoms, 6×6×6 k-mesh, 1 step): 4 to 9 s each on 4 vCPUs (AMD EPYC), summing to 21 s.", "PBE0 relaxation in a fixed cell for the elastic constants, 2 runs (2 atoms, 3×3×3 k-mesh, 1 step): 4 to 6 s each on 16 vCPUs (AMD EPYC).", "r²SCAN single point for the elastic constants, 4 runs (2 atoms): from 2 s (3×3×3 k-mesh) to 4 s (6×6×6 k-mesh) on 4 vCPUs (AMD EPYC), summing to 12 s.", "Together these used 4.9 vCPU-minutes."]}}